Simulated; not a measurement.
{"formula": "C9H10BrNO", "space_group": "Cc", "property": "Bader charges", "method": {"name": "r²SCAN+rVV10, with Bader's analysis of the density", "program": "our DFT code", "known_error": "In our tests on over 100 crystals, our DFT code's and VASP's mean charges of an element differed by 0.01 e in the median, and by about 0.3 e at most, in perchlorates, where our DFT code's match a calculation with all the electrons."}, "notes": ["Sites are numbered by element in the order of the structure's list, and are given only where an element's atoms differ by 0.05 e or more.", "A Bader charge is not an oxidation state: in a salt it's usually smaller, and in an alloy it also counts how the atoms share the space.", "Our own script averages the atoms' charges, and gives any maximum of the density on a bond between two like atoms of a non-metal or metalloid to those atoms.", "The remaining notes are on the crystal's structure and ground state.", "In a crystal of molecules, the gap in r²SCAN+rVV10 was typically 35 to 45% narrower than by G₀W₀ in our tests."], "values": {"mean_charges_e": {"C": 0.16, "H": 0.11, "O": -1.2, "N": -1.28, "Br": -0.08}, "charges_of_unlike_sites_e": {"C1": -0.04, "C2": 0.0, "C3": 0.01, "C4": -0.13, "C5": 0.55, "C6": 0.36, "C7": 0.76, "C8": -0.02, "C9": -0.04, "H1": 0.08, "H2": 0.08, "H3": 0.0, "H4": 0.03, "H5": 0.02, "H6": 0.04, "H7": 0.61, "H8": 0.07, "H9": 0.1, "H10": 0.07}, "mean_basin_volumes_Å3": {"C": 9.9, "H": 6.2, "O": 16.6, "N": 14.8, "Br": 36.4}}, "structure": {"cell": {"a": 22.227, "b": 5.827, "c": 7.222, "beta": 107.22}, "sites": [["C", "4a", 0, 0.036, 0], ["C", "4a", 0.022, 0.4537, 0.8454], ["C", "4a", 0.06, 0.0843, 0.9886], ["C", "4a", 0.0701, 0.2933, 0.9108], ["C", "4a", 0.27, 0.1619, 0.5915], ["C", "4a", 0.2836, 0.314, 0.4371], ["C", "4a", 0.3892, 0.3684, 0.4557], ["C", "4a", 0.4507, 0.3068, 0.4355], ["C", "4a", 0.4624, 0.0971, 0.3573], ["H", "4a", 0.0313, 0.3849, 0.2845], ["H", "4a", 0.098, 0.0386, 0.5382], ["H", "4a", 0.2229, 0.2056, 0.6012], ["H", "4a", 0.2447, 0.2959, 0.3028], ["H", "4a", 0.2693, -0.0183, 0.5471], ["H", "4a", 0.2867, 0.4941, 0.4831], ["H", "4a", 0.3301, 0.043, 0.8249], ["H", "4a", 0.3863, 0.4639, 0.021], ["H", "4a", 0.4245, 0.0264, 0.8058], ["H", "4a", 0.4911, 0.3734, 0.0601], ["O", "4a", 0.3161, 0.1974, 0.7713], ["N", "4a", 0.3411, 0.2393, 0.4004], ["Br", "4a", 0.1508, 0.3596, 0.8853]], "relaxed_in": "r²SCAN+rVV10", "starting_structure": "a measured one from the Crystallography Open Database"}, "ground_state": {"method": "r²SCAN+rVV10", "program": "our DFT code", "energy_above_hull_meV_per_atom": 261, "magnetic_order": "none"}, "notes_on_the_results": {"notes": ["The remaining notes are on the crystal's structure and ground state.", "Its volume ends 5% smaller than in the measured structure from which it began. The calculation leaves out thermal and zero-point expansion."]}, "run_times": {"this_property": ["Our DFT code, r²SCAN+rVV10 single point with Bader charges (44 atoms, 100 k-points): 32 s on 16 vCPUs (AMD EPYC)."]}}